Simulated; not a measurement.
{"formula": "K3AgCu2F9", "space_group": "P-1", "property": "relaxed structure and formation energy", "method": {"name": "r²SCAN+U (U = 3 eV on Cu)", "program": "dft", "known_error": "On oxides, oxysalts and halides of mono- and divalent Cu in our tests, each left out of the fit of its elements' energies, it missed measured formation enthalpies by 0.02 eV per atom on average. Its competing phases and elements may have used any of our builds. Put on one zero, their energies agreed within 0.13 meV per atom in nine of ten, but about one magnetic run in fifty ended in another state."}, "notes": ["A learned potential took the relaxation's first steps, and DFT finished it. No distortion of lower symmetry was looked for, except any that an order of spins or orbitals brings, so the crystal may be unstable against one.", "The hull is built from a list of measured and predicted phases of these elements, in the same method. Most of those were relaxed by a learned potential and then loosely by DFT, which in a few left the potential's cell as it was.", "The energies of the metals with a U, and of O₂, F₂ and Cl₂, each have a shift that is fitted to measured formation enthalpies.", "A label such as K1 counts that element's sites, in the structure's order.", "The formation energy is relative to bcc K, fcc Ag, Cu's fitted energy and F₂'s fitted energy.", "Our list of phases has no other structure of this formula, so none was compared.", "Its gap is called direct or indirect in the zone of the magnetic cell, which is twice as large as the crystal's primitive cell and folds its bands.", "r²SCAN+U can choose the wrong magnetic order, or give one to a crystal that really has none.", "Where Cu is beyond divalent, the gap and the moments can be false: r²SCAN with a U gave both to LaCuO₃, whose films are paramagnetic metals (Wang et al., arXiv:2504.07369, 2025).", "With a U, an order of the d orbitals can distort a crystal far more than it really does."], "caution": "Some of these results are doubtful; see the notes after them.", "structure": {"cell": {"a": 5.752, "b": 5.847, "c": 7.214, "alpha": 89.11, "beta": 89.45, "gamma": 60.76}, "sites": [["K", "1a", 0, 0, 0], ["K", "2i", 0.3475, 0.3245, 0.673], ["Ag", "1b", 0, 0, 0.5], ["Cu", "2i", 0.317, 0.3437, 0.1558], ["F", "1c", 0, 0.5, 0], ["F", "1d", 0.5, 0, 0], ["F", "1e", 0.5, 0.5, 0], ["F", "2i", 0.1332, 0.198, 0.3142], ["F", "2i", 0.1367, 0.6871, 0.3138], ["F", "2i", 0.4009, 0.7944, 0.6769]], "relaxed_in": "r²SCAN+U (U = 3 eV on Cu)", "before_relaxation": {"source": "a calculated one from the Alexandria database", "space_group": "P-3m1", "cell": {"a": 5.884, "c": 7.275}, "sites": [["K", "1a", 0, 0, 0], ["K", "2d", "1/3", "2/3", 0.3347], ["Ag", "1b", 0, 0, 0.5], ["Cu", "2d", "1/3", "2/3", 0.8455], ["F", "3e", 0.5, 0, 0], ["F", "6i", 0.1756, 0.8244, 0.6851]]}}, "values": {"formation_energy_eV_per_atom": -2.277, "energy_above_hull_meV_per_atom": 20, "band_gap_eV": 0.71, "gap_is_direct": false, "least_direct_gap_eV": 0.81, "density_g_per_cm3": 4.11, "volume_Å3_per_atom": 14.11, "magnetic_order": "antiferromagnetic", "kind_of_order_is_decided_in_this_method": true, "net_moment_μB_per_formula_unit": 0.0, "dimensions_of_bonding": 3, "is_polar": false, "nearest_neighbours_Å": {"Cu–F": 1.86, "Ag–F": 2.1, "K–F": 2.76}, "neighbours": {"K1": "12 F at 2.76 to 3.08 Å [KF₁₂ cuboctahedron]", "K2": "12 F at 2.81 to 3.17 Å [KF₁₂ cuboctahedron]", "Ag": "6 F (2 at 2.10, 2 at 2.13 and 2 at 2.39 Å) [AgF₆ octahedron, uneven bonds, angles 85 to 95°]", "Cu": "6 F at 1.86 to 2.10 Å [CuF₆ octahedron, uneven bonds]", "F1, F2 and F3": "2 Cu at 1.95 to 2.10 Å (180° apart) and 4 K at 2.86 to 2.93 Å", "F4 and F5": "1 Cu at 1.99 to 2.10 Å, 1 Ag at 2.10 to 2.13 Å (Cu–F–Ag 171 to 172°) and 4 K at 2.76 to 3.17 Å", "F6": "1 Cu at 1.86 Å, 1 Ag at 2.39 Å (Cu–F–Ag 172°) and 4 K at 2.82 to 3.08 Å"}, "shortest_distances_of_other_pairs_Å": {"K–Cu": 3.49, "K–Ag": 3.5, "Cu–Cu": 3.9}, "lowest_mixture_of_other_formulas": [{"formula": "KCuF3", "space_group": "I4/mcm", "share_of_atoms": 0.667, "formation_energy_eV_per_atom": -2.417, "structure_is_from": "the Materials Project"}, {"formula": "KAgF3", "space_group": "Pnma", "share_of_atoms": 0.333, "formation_energy_eV_per_atom": -2.057, "structure_is_from": "the Materials Project"}], "energy_above_that_mixture_meV_per_atom": 20}, "notes_on_the_results": {"notes": ["The crystal's relaxation began in space group P-3m1 with 15 atoms in the primitive cell, and didn't keep that symmetry.", "Through its 6 F, Ag shares corners with 6 Cu. Through its 6 F, Cu shares corners with 3 Ag and 3 Cu (Cu–F–Cu 180°). That count leaves out K.", "Occupations of the d shells' natural orbitals, out of 1 for each spin, with U = 3 eV on Cu: Cu, majority 1.00 × 3, 0.99, 0.98 and minority 1.00 × 3, 0.96, 0.23.", "The electrons with a U may settle in several states, and this is the lowest that a search found in this cell. The orbitals with a U have less symmetry than the starting structure, and the atoms were free to follow.", "The crystal has moments on Ag, which has no U, and in our tests on such compounds the gap in r²SCAN+U was typically a third of HSE06's."]}, "run_times": {"relaxation_and_ground_state": ["The learned potential PET-MAD, first guess at the structure, which DFT may not use (15 atoms): 7 s on 4 vCPUs (AMD EPYC).", "r²SCAN+U single point, 2 runs (15 atoms, spin-polarised): 44 s (4×4×4 k-mesh) and 1.7 min (84 k-points, light settings) on 4 vCPUs (Intel Xeon).", "r²SCAN+U single point, 2 runs (30 atoms, spin-polarised, light settings): 35 s (45 k-points) and 63 s (42 k-points) on 16 vCPUs (Intel Xeon).", "r²SCAN+U search for the lowest filling of the orbitals, 4 runs (spin-polarised, light settings): from 61 s (30 atoms, 8 k-points) to 4.3 min (15 atoms, 18 k-points) on 4 vCPUs (Intel Xeon), summing to 8.7 min.", "r²SCAN+U single point, 10 runs (15 atoms): from 14 s (84 k-points, light settings) to 91 s (84 k-points, spin-polarised, light settings) on 4 vCPUs, summing to 6.2 min.", "r²SCAN+U single point, 18 runs (spin-polarised): from 8 s (30 atoms, 45 k-points, light settings) to 43 s (15 atoms, 256 k-points) on 16 vCPUs, summing to 6.1 min.", "r²SCAN+U relaxation, 5 runs (spin-polarised): from 34 s (15 atoms, 90 k-points, 8 steps) to 1.7 min (30 atoms, 48 k-points, 9 steps) on 16 vCPUs (Intel Xeon), summing to 5.8 min.", "r²SCAN+U single point with band energies, 2 runs (30 atoms, 90 k-points, spin-polarised): 76 s (bands at 67 k-points) and 3.3 min (bands at 186 k-points) on 16 vCPUs (Intel Xeon).", "Together these used 6.0 vCPU-hours."]}}